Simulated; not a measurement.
{"formula": "Y3CoSi2", "space_group": "Pnma", "property": "magnetic moments under pressure", "method": {"name": "r²SCAN, from cells of slightly less and more volume with the shape and atoms relaxed, at 0 K", "program": "dft", "known_error": "In our tests of r²SCAN on three strongly magnetic metals, the net moment's fall with pressure was within 12% of the measured one in two of them, but three times too small in YFe₂, and in 29 crystals whose d ln m/d ln V was 1 or more, another meta-GGA found no magnetic order in half, and typically differed by a factor of two in the rest."}, "notes": ["The remaining notes are on the crystal's structure and ground state.", "r²SCAN puts the magnetic metals Cr, Fe and Co too low in energy beside many of their compounds, so one that has been made can seem unstable, most of all where that element is among its competing phases.", "r²SCAN can give a metal moments that are too large, or that the real one lacks, and can choose the wrong order."], "structure": {"cell": {"a": 11.327, "b": 4.104, "c": 11.295}, "sites": [["Y", "4c", 0.0611, 0.25, 0.1207], ["Y", "4c", 0.2131, 0.25, 0.8015], ["Y", "4c", 0.3842, 0.25, 0.0582], ["Co", "4c", 0.1292, 0.25, 0.3578], ["Si", "4c", 0.2985, 0.25, 0.4889], ["Si", "4c", 0.4703, 0.25, 0.8137]], "relaxed_in": "r²SCAN", "starting_structure": "a calculated one from the Alexandria database"}, "values": {"log_moment_slope_with_log_volume": 2.38, "hydrostatic_bulk_modulus_GPa": 76.9}, "ground_state": {"method": "r²SCAN", "program": "dft", "energy_above_hull_meV_per_atom": 13, "magnetic_order": "ferrimagnetic"}, "notes_on_the_results": {"notes": ["With 2% less and more volume (steps of 0.02 in ln V), and the shape and atoms relaxed, in the same magnetic order, the pressure changes by +1.60 and −1.48 GPa, which is a bulk modulus of 76.9 GPa. Each 1% of volume changes a by 0.25%, b by 0.26% and c by 0.50%.", "The integral of the spin density's size, which is 0.43 μB per atom, changes by −4.98% when squeezed and by +4.52% when stretched, so d ln m/d ln V is 2.38. The net moment changes by +0.018 and −0.016 μB per formula unit."]}, "run_times": {"this_property": ["r²SCAN relaxation in a fixed cell, 8 runs (24 atoms, 192 k-points, spin-polarised): from 2.2 min (3 steps) to 5.7 min (4 steps) on 16 vCPUs (Intel Xeon), summing to 29 min."]}}